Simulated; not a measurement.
{"material": "amorphous Zr₈₁Sr₁₉ oxide", "nominal_atomic_percent": {"O": 64.41, "Sr": 6.76, "Zr": 28.83}, "how_its_cells_were_made": "The learned potential PET-MAD-S 1.6 cooled 6 melts of about 101 atoms (starting temperature 3700 to 4300 K) at 81 to 260 K/ps, with its pressure corrected to DFT's, to 45% of their starting temperature, and then to 300 K in a few ps. VASP, in r²SCAN+rVV10 without spin, then relaxed each glass's atoms and volume at 0 K. Springs kept the hot anions from pairing. So fast a quench leaves more disorder than a real glass has, and the composition may really crystallise or unmix.", "cell": "Number 5 of 6. One cell's values scatter about the glass's.", "atoms_in_the_cell": {"O": 65, "Sr": 7, "Zr": 29}, "structure": {"method": "A learned potential's quench, last relaxed in r²SCAN+rVV10 by our DFT code.", "cubic_cell_side_angstrom": 11.197, "positions_angstrom": {"O": [[8.48, 3.9, 4.03], [3.43, 6.57, 2.31], [7.48, 6.08, 8.41], [4.91, 4.48, 3.85], [10.24, 2.56, 10.96], [9.14, 0.33, 9.42], [1.97, 1.16, 6.12], [1.09, 6.22, 1.15], [1.48, 3.33, 8.19], [10.57, 7.43, 5.91], [9.52, 11.04, 6.93], [6.76, 1.57, 9.91], [6.54, 6.75, 11.06], [2.8, 1.49, 3.06], [0.37, 9.64, 7.73], [1.49, 10.27, 2.87], [2.44, 4.78, 5.84], [6.39, 4.07, 10.46], [10.7, 3.79, 2.27], [9.95, 11.03, 1.36], [8.83, 3.25, 8.75], [4.53, 3.85, 1.12], [1.3, 1.21, 0.54], [10.98, 8.63, 2.25], [0.79, 0.92, 9.11], [9.85, 5.04, 6.67], [10.89, 9.69, 10.39], [4.69, 5.4, 7.58], [8.08, 9.17, 1.82], [8.72, 4.87, 0.01], [6.9, 0.1, 6.94], [0.42, 10.44, 5.23], [2.45, 4.05, 2.84], [5.34, 9.63, 0.3], [7.78, 6.82, 5.23], [1.57, 7.06, 4.17], [2.75, 9.26, 5.28], [8.86, 6.43, 2.54], [4.47, 2.56, 6.56], [3.89, 9.1, 2.74], [3.95, 6.26, 10.9], [10.09, 7.02, 0.07], [6.03, 7.35, 2.61], [3.57, 1.19, 10.09], [11.12, 5.08, 9.66], [11.13, 1.42, 3.35], [9.34, 9.14, 4.31], [3.76, 3.74, 9.55], [9.9, 7.47, 8.65], [2.61, 8.52, 0.53], [10.35, 2.15, 7.02], [4.42, 11.14, 4.83], [7.96, 2.39, 1.5], [5.02, 1.41, 1.29], [8.2, 8.87, 7.22], [4.44, 6.98, 5.17], [6.01, 1.93, 3.87], [2.15, 7.52, 7.52], [8.75, 0.52, 4.07], [5.08, 9.08, 6.68], [8.31, 8.83, 10.16], [6.68, 9.65, 4.29], [5.0, 7.63, 8.98], [1.51, 3.72, 0.32], [7.28, 2.54, 6.43]], "Sr": [[6.62, 4.67, 5.59], [6.94, 5.03, 1.85], [6.84, 0.0, 2.09], [10.47, 5.62, 4.16], [1.09, 7.61, 9.83], [6.15, 9.77, 9.05], [3.24, 10.88, 0.94]], "Zr": [[1.99, 2.37, 9.96], [10.6, 10.49, 3.32], [8.41, 1.52, 7.68], [2.88, 5.15, 0.97], [9.67, 8.91, 0.72], [5.73, 1.3, 5.74], [10.76, 4.99, 0.44], [3.21, 5.65, 4.2], [4.82, 7.91, 1.0], [8.19, 10.17, 5.58], [4.44, 2.72, 2.85], [5.1, 2.41, 10.72], [4.13, 7.46, 7.21], [9.15, 2.39, 3.14], [10.62, 3.94, 8.05], [0.39, 0.51, 7.07], [5.4, 5.68, 9.58], [1.02, 8.45, 6.08], [8.38, 6.72, 10.11], [10.7, 0.57, 10.79], [9.65, 9.55, 8.6], [2.39, 11.18, 4.55], [1.15, 2.51, 2.17], [4.77, 9.0, 4.59], [8.2, 2.92, 10.68], [7.84, 7.83, 3.36], [1.83, 8.17, 2.35], [3.28, 3.87, 7.36], [8.89, 6.87, 6.92]]}}, "density": {"method": "The volume that VASP's r²SCAN+rVV10 gave after the learned potential's quench.", "known_error": "It was 4% from the measured density (root mean square) in 45 oxide glasses and dense films.", "g_per_cm3": 5.08}, "thermal_conductivity": {"method": "Calculated by the harmonic theory of Allen and Feldman, in r²SCAN+rVV10 without spin, by our plane-wave PAW DFT code. That relaxed the cell's atoms again at its volume, to 0.003 eV/Å, and found its force constants by perturbation theory, at 500 eV and Γ. They were interpolated to 4×4×4 wavevectors, with the long-ranged forces of the Born charges. A mode's diffusivity sums its couplings to the others by the heat flux, and we gave that sum's delta function a Gaussian's standard deviation of 1.1 meV, which is four spacings of the lower half of the modes. The modes have Bose–Einstein statistics, and the structure is frozen at every temperature. Anharmonicity, the long free paths of sound waves, any electrons' heat and a film's interfaces are left out.", "known_error": "It usually reads low, and it failed its check on films. For about 55 bulk oxide glasses at room temperature, it gave a median 0.8 of the measured value, and 0.65 to 1.1 for eight in ten. About a quarter of those were measured as diffusivities, which we multiplied by our own heat capacities. For 19 oxide and nitride films the median was 0.8 too, but that range was 0.5 to 1.6, and it predicted the changes between one laboratory's films no better than assuming none. In–Zn and In–Ga–Zn oxides read 0.45 to 0.75, and no oxide of Hf or Zr could be checked. Other temperatures are nearly unchecked, and the cold values can be much lower still, as Si₃N₄'s was at 100 K.", "cautions": ["Some of these results are doubtful; see the notes after them."], "at_300_k_w_per_m_k": 0.862, "along_x_y_and_z_at_300_k_w_per_m_k": [0.869, 0.851, 0.867], "by_temperature_w_per_m_k": {"100 K": 0.443, "150 K": 0.609, "200 K": 0.726, "250 K": 0.806, "300 K": 0.862, "400 K": 0.93, "500 K": 0.967, "600 K": 0.989}, "notes_on_the_results": {"cautions": ["In this cell, some interpolated modes away from Γ are imaginary, and are left out."]}}, "dielectric_response": {"method": "Perturbation theory in r²SCAN+rVV10 by our DFT code, on a shifted 2×2×2 mesh, with the ions' part from the harmonic modes at Γ. One soft mode can dominate that part in a cell.", "known_error": "These weren't themselves checked against measurements. In 356 oxide cells both constants were a median 2% above those of a method in VASP, whose static constant erred by about 25% against measured oxides. That one was 1.6 to 1.8 times too high for five of nine films with much La or Zr, and only 0.4 to 0.6 of the four highest measured constants, those of Nb₂O₅, SrTa₂O₆, LaLuO₃ and a bismuth borate.", "electronic_dielectric_constant": 4.17, "static_dielectric_constant": 19.8, "mean_born_charges_e": {"O": -2.48, "Sr": 2.63, "Zr": 4.93}}, "notes_on_the_results": {"remarks": ["1 of the 6 melts showed Bragg peaks at first, and ended amorphous only when cooled again, faster."]}, "run_times": ["r²SCAN+rVV10 relaxation, perturbation theory with a field and Allen–Feldman sums in our DFT code (101 atoms): 727 s on 16 vCPUs (AMD EPYC)."]}